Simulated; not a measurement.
{"formula": "BaMo3Te3", "space_group": "P6_3/m", "property": "Raman spectrum", "method": {"name": "harmonic modes at Γ, from force constants by displacements in r²SCAN+rVV10", "program": "The DFT code, with our own scripts for the modes and their symmetries", "known_error": "In our tests on 8 metals, half of 23 measured Raman lines were met within 2.1%, but three were 13 to 15% off."}, "notes": ["Only a few kinds of bond are examined in naming a mode's motion, so it may also stretch others.", "The lines' areas aren't calculated.", "The k-points can move a metal's low modes far: in our tests a denser mesh raised one by half in one metal, and made a large imaginary one real in another.", "The values leave out spin–orbit coupling."], "caution": "Some of these results are doubtful; see the notes after them.", "structure": {"cell": {"a": 9.567, "c": 4.581}, "sites": [["Ba", "2c", "1/3", "2/3", 0.25], ["Mo", "6h", 0.032, 0.1728, 0.25], ["Te", "6h", 0.374, 0.3077, 0.25]], "relaxed_in": "r²SCAN+rVV10", "starting_structure": "a calculated one from the Open Quantum Materials Database"}, "values": {"lines_allowed_by_symmetry": 11, "strongest_line_cm-1": null, "strongest_line_percent_of_area": null, "strongest_line_efficiency_1e-9_per_cm_per_sr": null, "total_efficiency_1e-9_per_cm_per_sr": null, "lines": [{"frequency_cm-1": 55, "symmetry": "Ag", "kinetic_energy_and_motion": "Te 83%, Mo 17%"}, {"frequency_cm-1": 70, "symmetry": "E2g", "kinetic_energy_and_motion": "Ba 85%"}, {"frequency_cm-1": 91, "symmetry": "E1g", "kinetic_energy_and_motion": "Te 88%"}, {"frequency_cm-1": 97, "symmetry": "E2g", "kinetic_energy_and_motion": "Te 77%"}, {"frequency_cm-1": 110, "symmetry": "E2g", "kinetic_energy_and_motion": "Te 86%"}, {"frequency_cm-1": 145, "symmetry": "Ag", "kinetic_energy_and_motion": "Te 94%; stretches Mo–Te"}, {"frequency_cm-1": 167, "symmetry": "Ag", "kinetic_energy_and_motion": "Mo 77%, Te 23%; stretches Mo–Te"}, {"frequency_cm-1": 195, "symmetry": "E2g", "kinetic_energy_and_motion": "Mo 84%, Te 15%"}, {"frequency_cm-1": 198, "symmetry": "E1g", "kinetic_energy_and_motion": "Mo 88%; stretches Mo–Te"}, {"frequency_cm-1": 250, "symmetry": "E2g", "kinetic_energy_and_motion": "Mo 93%; stretches Mo–Te"}, {"frequency_cm-1": 264, "symmetry": "Ag", "kinetic_energy_and_motion": "Mo 100%"}], "optical_modes_by_where_symmetry_allows_them": {"Raman": "4Ag + 2E1g + 5E2g", "infrared": "2Au + 4E1u", "neither Raman nor infrared": "3Bg + 4Bu + 2E2u"}}, "ground_state": {"method": "r²SCAN+rVV10", "program": "dft", "energy_above_hull_meV_per_atom": 52, "magnetic_order": "none"}, "notes_on_the_results": {"notes": ["In r²SCAN+rVV10 the crystal has no gap, so any laser would be in resonance.", "A separate calculation of its harmonic spectrum, by frozen waves, found no imaginary mode at its own wavevectors."]}, "run_times": {"this_property": ["r²SCAN+rVV10 finite-difference Γ-point phonons with their ground state (14 atoms, 297 k-points): 10 min on 16 vCPUs (AMD EPYC)."]}}